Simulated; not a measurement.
{"formula": "La3Ni4Sb4", "space_group": "Immm", "property": "electric field gradients and quadrupole couplings", "method": {"name": "r²SCAN", "program": "our DFT code", "known_error": "In our tests on 74 crystals, 83 quadrupole couplings of various elements lay typically 10% from the measured ones, and within 25% four times in five, though small ones can be far off."}, "notes": ["The gradients are for atoms at rest. Vzz is the tensor's principal value of largest size. A coupling is the size of eQVzz/h, for the isotope's tabulated quadrupole moment Q (Stone, IAEA, INDC(NDS)-0833, 2021). A site's number counts its element's sites in the structure's order.", "Spin–orbit coupling is left out, which can move the gradients at and beside Sb. In our tests it moved some heavy elements' by next to nothing, and Bi's in Bi₂Se₃ by over half."], "caution": "Some of these results are doubtful; see the notes after them.", "structure": {"cell": {"a": 4.396, "b": 4.424, "c": 25.318}, "sites": [["La", "2a", 0, 0, 0], ["La", "4j", 0.5, 0, 0.3432], ["Ni", "4i", 0, 0, 0.2499], ["Ni", "4j", 0.5, 0, 0.0982], ["Sb", "4i", 0, 0, 0.442], ["Sb", "4j", 0.5, 0, 0.1978]], "relaxed_in": "r²SCAN", "starting_structure": "a guess, made by putting other elements into a known structure and scaling its cell"}, "values": {"sites": {"La1": {"Vzz_1e21_V_per_m2": 2.58, "asymmetry": 0.87, "isotope": "139La", "quadrupole_coupling_size_MHz": 12.9, "highest_NQR_line_MHz": 2.53}, "La2": {"Vzz_1e21_V_per_m2": -1.65, "asymmetry": 0.36, "isotope": "139La", "quadrupole_coupling_size_MHz": 8.24, "highest_NQR_line_MHz": 1.74}, "Ni1": {"Vzz_1e21_V_per_m2": 0.62, "asymmetry": 0.9, "isotope": "61Ni", "quadrupole_coupling_size_MHz": 2.43, "highest_NQR_line_MHz": 1.37}, "Ni2": {"Vzz_1e21_V_per_m2": 1.15, "asymmetry": 0.98, "isotope": "61Ni", "quadrupole_coupling_size_MHz": 4.52, "highest_NQR_line_MHz": 2.59}, "Sb1": {"Vzz_1e21_V_per_m2": 26.6, "asymmetry": 0.19, "Vzz_axis": "along c", "isotope": "121Sb", "quadrupole_coupling_size_MHz": 349, "highest_NQR_line_MHz": 104}, "Sb2": {"Vzz_1e21_V_per_m2": -3.2, "asymmetry": 0.08, "Vzz_axis": "along a", "isotope": "121Sb", "quadrupole_coupling_size_MHz": 42.1, "highest_NQR_line_MHz": 12.6}}}, "ground_state": {"method": "r²SCAN", "program": "our DFT code", "energy_above_hull_meV_per_atom": 48, "magnetic_order": "none"}, "notes_on_the_results": {"notes": ["By Löwdin's projections, Sb1's p orbital along the axis of Vzz holds 1.05 electrons, and the two across it 1.34 each on average; Sb2's p orbital along the axis of Vzz holds 1.28 electrons, and the two across it 1.25 each on average. These counts move charge from anions to cations, so they compare only between sites with like neighbours, and to about 0.03 electron. In our tests such counts followed large changes of a gradient, but not always those of about 10%.", "The gradient at Ni1 and Ni2 is less sure than the known error says. In our repeats of gradients over 0.3 × 10²¹ V/m² that passed our other checks, our DFT code's and VASP's sizes differed by over a quarter at 17 of 48 sites of Ni and 12 of 44 of Ir, against 4% of all others.", "At La1, La2, Ni1 and Ni2, a coarser mesh of k-points may change the gradient by up to a quarter, or by 0.04 × 10²¹ V/m² where it is small.", "Where the asymmetry is near 1, Vzz's sign and axis say little."]}, "run_times": {"this_property": ["Our DFT code, r²SCAN single point with electric field gradients, 2 runs (11 atoms): 24 s (800 k-points) and 26 s (400 k-points) on 16 vCPUs (Intel Xeon).", "Our DFT code, r²SCAN single point (11 atoms, 400 k-points): 37 s on 16 vCPUs (Intel Xeon).", "Together these used 23 vCPU-minutes."]}}